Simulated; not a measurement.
{"formula": "C13H17ClN4O", "space_group": "P-1", "property": "Bader charges", "method": {"name": "r²SCAN+rVV10, with Bader's analysis of the density", "program": "our DFT code", "known_error": "In our tests on over 100 crystals, our DFT code's and VASP's mean charges of an element differed by 0.01 e in the median, and by about 0.3 e at most, in perchlorates, where our DFT code's match a calculation with all the electrons."}, "notes": ["Sites are numbered by element in the order of the structure's list, and are given only where an element's atoms differ by 0.05 e or more.", "A Bader charge is not an oxidation state: in a salt it's usually smaller, and in an alloy it also counts how the atoms share the space.", "Our own script averages the atoms' charges, and gives any maximum of the density on a bond between two like atoms of a non-metal or metalloid to those atoms.", "The remaining notes are on the crystal's structure and ground state.", "In a crystal of molecules, the gap in r²SCAN+rVV10 was typically 35 to 45% narrower than by G₀W₀ in our tests."], "structure": {"cell": {"a": 8.987, "b": 8.855, "c": 9.794, "alpha": 91.55, "beta": 95.85, "gamma": 116.69}, "sites": [["C", "2i", 0.0105, 0.2451, 0.0426], ["C", "2i", 0.1684, 0.7389, 0.4358], ["C", "2i", 0.1984, 0.3421, 0.0335], ["C", "2i", 0.1963, 0.9138, 0.8083], ["C", "2i", 0.2211, 0.3867, 0.8848], ["C", "2i", 0.2139, 0.6589, 0.541], ["C", "2i", 0.2544, 0.0059, 0.6968], ["C", "2i", 0.2714, 0.505, 0.1305], ["C", "2i", 0.2846, 0.232, 0.0762], ["C", "2i", 0.2826, 0.8301, 0.3482], ["C", "2i", 0.3734, 0.6729, 0.5552], ["C", "2i", 0.4293, 0.0632, 0.7199], ["C", "2i", 0.4433, 0.8418, 0.366], ["H", "2i", 0.0569, 0.1943, 0.2453], ["H", "2i", 0.0444, 0.7329, 0.4253], ["H", "2i", 0.1271, 0.5878, 0.6112], ["H", "2i", 0.1596, 0.4646, 0.8539], ["H", "2i", 0.1687, 0.2733, 0.8132], ["H", "2i", 0.1799, 0.0251, 0.6119], ["H", "2i", 0.2087, 0.5832, 0.1042], ["H", "2i", 0.22, 0.1064, 0.0214], ["H", "2i", 0.26, 0.4759, 0.2378], ["H", "2i", 0.25, 0.8922, 0.2654], ["H", "2i", 0.2889, 0.2164, 0.1865], ["H", "2i", 0.3353, 0.8873, 0.9874], ["H", "2i", 0.3548, 0.4577, 0.8763], ["H", "2i", 0.4048, 0.5796, 0.1212], ["H", "2i", 0.4136, 0.2912, 0.0517], ["H", "2i", 0.3979, 0.2325, 0.5134], ["H", "2i", 0.4204, 0.6143, 0.6323], ["O", "2i", 0.0972, 0.7696, 0.052], ["N", "2i", 0.0332, 0.8256, 0.8363], ["N", "2i", 0.332, 0.9212, 0.8889], ["N", "2i", 0.4759, 0.0134, 0.8379], ["N", "2i", 0.4824, 0.7631, 0.4696], ["Cl", "2i", 0.1956, 0.2568, 0.4481]], "relaxed_in": "r²SCAN+rVV10", "starting_structure": "a measured one from the Crystallography Open Database"}, "values": {"mean_charges_e": {"C": 0.3, "H": 0.14, "O": -1.24, "N": -1.07, "Cl": -0.77}, "charges_of_unlike_sites_e": {"C1": 1.48, "C2": -0.02, "C3": 0.08, "C4": 0.92, "C5": -0.01, "C6": 0.04, "C7": -0.01, "C8": -0.05, "C9": -0.03, "C10": 0.03, "C11": 0.5, "C12": 0.52, "C13": 0.49, "H1": 0.5, "H2": 0.13, "H3": 0.09, "H4": 0.01, "H5": 0.03, "H6": 0.15, "H7": 0.05, "H8": 0.02, "H9": 0.03, "H10": 0.14, "H11": 0.03, "H12": 0.54, "H13": -0.01, "H14": 0.0, "H15": 0.01, "H16": 0.52, "H17": 0.13, "N1": -1.36, "N2": -0.85, "N3": -0.69, "N4": -1.37}, "mean_basin_volumes_Å3": {"C": 9.3, "H": 6.1, "O": 17.5, "N": 14.1, "Cl": 36.7}}, "ground_state": {"method": "r²SCAN+rVV10", "program": "our DFT code", "energy_above_hull_meV_per_atom": 174, "magnetic_order": "none"}, "notes_on_the_results": {"notes": ["The basins leave out 3% of the cell, where the density is under 0.001 electrons per bohr³."]}, "run_times": {"this_property": ["Our DFT code, r²SCAN+rVV10 single point with Bader charges (72 atoms, 60 k-points): 50 s on 16 vCPUs (Intel Xeon)."]}}